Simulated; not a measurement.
{"series": "a molecule that takes the H off one passivated site (at H101, a dangling bond on Ge, backed by three Ge) in a stack of GeO₂ on Ge(001), by the molecule", "what_changes": "the molecule", "about": "These values are gathered from the members' own records, and the series may have further members that aren't given here. A pair of members is compared in the methods that have both. The methods disagree on it if two put it in opposite orders, each by more than any stated margin, and it's otherwise too close to tell if one is within that margin. Signs are counted likewise. A percentage is null where the mean size is within the margin. Agreement between methods doesn't show that they're right.", "quantities": [{"quantity": "the barrier from the start, in eV", "methods_and_checks": [{"for": ["HF"], "about": "Plane-wave PAW DFT, with waves that fade out about a cutoff of 510 eV and end at 561, the one k-point (¼, ¼, ¼) and 0.01 eV of Gaussian smearing. A learned potential proposed each route, and r²SCAN and HSE06 each relaxed its ends and its elastic band, unless a member's note says otherwise. The other hybrids are single points on HSE06's path, and the other functionals on r²SCAN's. Each member has its own lowest route, so the partner atoms can differ, as well as what the series changes. A route has a start and an end. Each is this route's own local minimum, with the reactants or the products side by side, and their lowest form can lie well under it. A site alone was relaxed once from the clean stack's structure, with no search for lower forms. Against 10 measured activation energies of H₂'s reaction with dangling bonds and of the H's loss, with zero-point terms, HSE06 was 0.35 eV off on average (16% of their size). That missed our marks, but beat predicting no change between like cases. The others' mean misses were: HISS 0.36 eV (17%), r²SCAN 0.39 eV (18%). At the Si and Ge of a channel, its barriers counted from H₂ in the gas were on average 0.33 eV too low (21%), and its energies to free an H atom 0.48 eV too high (18%). Some of the measured barriers count from H₂ dissolved in the oxide, which could move that first error by 0.1 eV (6%) either way. Those are all in Si, SiGe, SiC or SiO₂, and no other material's, passivant's or step's energy was checked."}, {"for": ["H₂", "H₂O"], "about": "Plane-wave PAW DFT, with waves that fade out about a cutoff of 510 eV and end at 561, the one k-point (¼, ¼, ¼) and 0.01 eV of Gaussian smearing. A learned potential proposed each route, and r²SCAN and HSE06 each relaxed its ends and its elastic band, unless a member's note says otherwise. The other hybrids are single points on HSE06's path, and the other functionals on r²SCAN's. Each member has its own lowest route, so the partner atoms can differ, as well as what the series changes. A route has a start and an end. Each is this route's own local minimum, with the reactants or the products side by side, and their lowest form can lie well under it. Against 10 measured activation energies of H₂'s reaction with dangling bonds and of the H's loss, with zero-point terms, HSE06 was 0.35 eV off on average (16% of their size). That missed our marks, but beat predicting no change between like cases. The others' mean misses were: HISS 0.36 eV (17%), r²SCAN 0.39 eV (18%). At the Si and Ge of a channel, its barriers counted from H₂ in the gas were on average 0.33 eV too low (21%), and its energies to free an H atom 0.48 eV too high (18%). Some of the measured barriers count from H₂ dissolved in the oxide, which could move that first error by 0.1 eV (6%) either way. Those are all in Si, SiGe, SiC or SiO₂, and no other material's, passivant's or step's energy was checked."}], "members": [{"member": "HF", "note": "In r²SCAN another route's start, with the reactants placed otherwise, lies 0.17 eV under this one's, so the barrier from there is that much higher.", "HSE06": 1.78, "HISS": 1.93, "r²SCAN": 1.69, "r²SCAN+rVV10": 1.69, "RPBE": 1.49}, {"member": "H₂", "note": "In HSE06 the path passes a well of at least 0.22 eV, so it is more than one step, and only one of its tops was climbed.", "HSE06": 1.92, "HISS": 2.2, "r²SCAN": 1.85, "r²SCAN+rVV10": 1.84, "RPBE": 1.66}, {"member": "H₂O", "note": "In r²SCAN another route's end, with the products placed otherwise, lies 0.25 eV under this one's, so the barrier from there is that much higher.", "HSE06": 1.93, "HISS": 2.18, "r²SCAN": 1.86, "r²SCAN+rVV10": 1.85, "RPBE": 1.68}], "agreement": {"margin": 0.05, "all methods": {"on_each_member's_sign": {"agree": 3, "disagree": 0}, "on_each_pair's_order": {"agree": 2, "disagree": 0, "too_close_to_tell": 1}}, "HISS against HSE06": {"on_each_member's_sign": {"agree": 3, "disagree": 0}, "on_each_pair's_order": {"agree": 2, "disagree": 0, "too_close_to_tell": 1}, "mean_difference": 0.227, "mean_absolute_difference_as_percent_of_the_mean_size": 12.1, "mean_absolute_difference_in_changes_between_members_as_percent_of_their_mean_size": 86.7}, "r²SCAN against HSE06": {"on_each_member's_sign": {"agree": 3, "disagree": 0}, "on_each_pair's_order": {"agree": 2, "disagree": 0, "too_close_to_tell": 1}, "mean_difference": -0.0767, "mean_absolute_difference_as_percent_of_the_mean_size": 4.1, "mean_absolute_difference_in_changes_between_members_as_percent_of_their_mean_size": 13.3}, "r²SCAN+rVV10 against HSE06": {"on_each_member's_sign": {"agree": 3, "disagree": 0}, "on_each_pair's_order": {"agree": 2, "disagree": 0, "too_close_to_tell": 1}, "mean_difference": -0.0833, "mean_absolute_difference_as_percent_of_the_mean_size": 4.4, "mean_absolute_difference_in_changes_between_members_as_percent_of_their_mean_size": 6.7}, "RPBE against HSE06": {"on_each_member's_sign": {"agree": 3, "disagree": 0}, "on_each_pair's_order": {"agree": 2, "disagree": 0, "too_close_to_tell": 1}, "mean_difference": -0.267, "mean_absolute_difference_as_percent_of_the_mean_size": 14.2, "mean_absolute_difference_in_changes_between_members_as_percent_of_their_mean_size": 26.7}}}, {"quantity": "the reverse barrier, in eV", "methods_and_checks": [{"for": ["HF"], "about": "Plane-wave PAW DFT, with waves that fade out about a cutoff of 510 eV and end at 561, the one k-point (¼, ¼, ¼) and 0.01 eV of Gaussian smearing. A learned potential proposed each route, and r²SCAN and HSE06 each relaxed its ends and its elastic band, unless a member's note says otherwise. The other hybrids are single points on HSE06's path, and the other functionals on r²SCAN's. Each member has its own lowest route, so the partner atoms can differ, as well as what the series changes. A route has a start and an end. Each is this route's own local minimum, with the reactants or the products side by side, and their lowest form can lie well under it. A site alone was relaxed once from the clean stack's structure, with no search for lower forms. Against 10 measured activation energies of H₂'s reaction with dangling bonds and of the H's loss, with zero-point terms, HSE06 was 0.35 eV off on average (16% of their size). That missed our marks, but beat predicting no change between like cases. The others' mean misses were: HISS 0.36 eV (17%), r²SCAN 0.39 eV (18%). At the Si and Ge of a channel, its barriers counted from H₂ in the gas were on average 0.33 eV too low (21%), and its energies to free an H atom 0.48 eV too high (18%). Some of the measured barriers count from H₂ dissolved in the oxide, which could move that first error by 0.1 eV (6%) either way. Those are all in Si, SiGe, SiC or SiO₂, and no other material's, passivant's or step's energy was checked."}, {"for": ["H₂", "H₂O"], "about": "Plane-wave PAW DFT, with waves that fade out about a cutoff of 510 eV and end at 561, the one k-point (¼, ¼, ¼) and 0.01 eV of Gaussian smearing. A learned potential proposed each route, and r²SCAN and HSE06 each relaxed its ends and its elastic band, unless a member's note says otherwise. The other hybrids are single points on HSE06's path, and the other functionals on r²SCAN's. Each member has its own lowest route, so the partner atoms can differ, as well as what the series changes. A route has a start and an end. Each is this route's own local minimum, with the reactants or the products side by side, and their lowest form can lie well under it. Against 10 measured activation energies of H₂'s reaction with dangling bonds and of the H's loss, with zero-point terms, HSE06 was 0.35 eV off on average (16% of their size). That missed our marks, but beat predicting no change between like cases. The others' mean misses were: HISS 0.36 eV (17%), r²SCAN 0.39 eV (18%). At the Si and Ge of a channel, its barriers counted from H₂ in the gas were on average 0.33 eV too low (21%), and its energies to free an H atom 0.48 eV too high (18%). Some of the measured barriers count from H₂ dissolved in the oxide, which could move that first error by 0.1 eV (6%) either way. Those are all in Si, SiGe, SiC or SiO₂, and no other material's, passivant's or step's energy was checked."}], "members": [{"member": "HF", "note": "In r²SCAN another route's start, with the reactants placed otherwise, lies 0.17 eV under this one's, so the barrier from there is that much higher.", "HSE06": 1.65, "HISS": 1.8, "r²SCAN": 1.63, "r²SCAN+rVV10": 1.62, "RPBE": 1.52}, {"member": "H₂", "note": "In HSE06 the path passes a well of at least 0.22 eV, so it is more than one step, and only one of its tops was climbed.", "HSE06": 1.9, "HISS": 2.2, "r²SCAN": 1.84, "r²SCAN+rVV10": 1.83, "RPBE": 1.64}, {"member": "H₂O", "note": "In r²SCAN another route's end, with the products placed otherwise, lies 0.25 eV under this one's, so the barrier from there is that much higher.", "HSE06": 1.51, "HISS": 1.76, "r²SCAN": 1.51, "r²SCAN+rVV10": 1.5, "RPBE": 1.25}], "agreement": {"margin": 0.05, "all methods": {"on_each_member's_sign": {"agree": 3, "disagree": 0}, "on_each_pair's_order": {"agree": 2, "disagree": 0, "too_close_to_tell": 1}}, "HISS against HSE06": {"on_each_member's_sign": {"agree": 3, "disagree": 0}, "on_each_pair's_order": {"agree": 2, "disagree": 0, "too_close_to_tell": 1}, "mean_difference": 0.233, "mean_absolute_difference_as_percent_of_the_mean_size": 13.8, "mean_absolute_difference_in_changes_between_members_as_percent_of_their_mean_size": 38.5}, "r²SCAN against HSE06": {"on_each_member's_sign": {"agree": 3, "disagree": 0}, "on_each_pair's_order": {"agree": 3, "disagree": 0}, "mean_difference": -0.0267, "mean_absolute_difference_as_percent_of_the_mean_size": 1.6, "mean_absolute_difference_in_changes_between_members_as_percent_of_their_mean_size": 15.4}, "r²SCAN+rVV10 against HSE06": {"on_each_member's_sign": {"agree": 3, "disagree": 0}, "on_each_pair's_order": {"agree": 3, "disagree": 0}, "mean_difference": -0.0367, "mean_absolute_difference_as_percent_of_the_mean_size": 2.2, "mean_absolute_difference_in_changes_between_members_as_percent_of_their_mean_size": 15.4}, "RPBE against HSE06": {"on_each_member's_sign": {"agree": 3, "disagree": 0}, "on_each_pair's_order": {"agree": 3, "disagree": 0}, "mean_difference": -0.217, "mean_absolute_difference_as_percent_of_the_mean_size": 12.8, "mean_absolute_difference_in_changes_between_members_as_percent_of_their_mean_size": 33.3}}}, {"quantity": "the reaction energy, in eV", "methods_and_checks": [{"for": ["HF"], "about": "Plane-wave PAW DFT, with waves that fade out about a cutoff of 510 eV and end at 561, the one k-point (¼, ¼, ¼) and 0.01 eV of Gaussian smearing. A learned potential proposed each route, and r²SCAN and HSE06 each relaxed its ends and its elastic band, unless a member's note says otherwise. The other hybrids are single points on HSE06's path, and the other functionals on r²SCAN's. Each member has its own lowest route, so the partner atoms can differ, as well as what the series changes. A route has a start and an end. Each is this route's own local minimum, with the reactants or the products side by side, and their lowest form can lie well under it. A site alone was relaxed once from the clean stack's structure, with no search for lower forms. Against 10 measured activation energies of H₂'s reaction with dangling bonds and of the H's loss, with zero-point terms, HSE06 was 0.35 eV off on average (16% of their size). That missed our marks, but beat predicting no change between like cases. The others' mean misses were: HISS 0.36 eV (17%), r²SCAN 0.39 eV (18%). At the Si and Ge of a channel, its barriers counted from H₂ in the gas were on average 0.33 eV too low (21%), and its energies to free an H atom 0.48 eV too high (18%). Some of the measured barriers count from H₂ dissolved in the oxide, which could move that first error by 0.1 eV (6%) either way. Those are all in Si, SiGe, SiC or SiO₂, and no other material's, passivant's or step's energy was checked."}, {"for": ["H₂", "H₂O"], "about": "Plane-wave PAW DFT, with waves that fade out about a cutoff of 510 eV and end at 561, the one k-point (¼, ¼, ¼) and 0.01 eV of Gaussian smearing. A learned potential proposed each route, and r²SCAN and HSE06 each relaxed its ends and its elastic band, unless a member's note says otherwise. The other hybrids are single points on HSE06's path, and the other functionals on r²SCAN's. Each member has its own lowest route, so the partner atoms can differ, as well as what the series changes. A route has a start and an end. Each is this route's own local minimum, with the reactants or the products side by side, and their lowest form can lie well under it. Against 10 measured activation energies of H₂'s reaction with dangling bonds and of the H's loss, with zero-point terms, HSE06 was 0.35 eV off on average (16% of their size). That missed our marks, but beat predicting no change between like cases. The others' mean misses were: HISS 0.36 eV (17%), r²SCAN 0.39 eV (18%). At the Si and Ge of a channel, its barriers counted from H₂ in the gas were on average 0.33 eV too low (21%), and its energies to free an H atom 0.48 eV too high (18%). Some of the measured barriers count from H₂ dissolved in the oxide, which could move that first error by 0.1 eV (6%) either way. Those are all in Si, SiGe, SiC or SiO₂, and no other material's, passivant's or step's energy was checked."}], "members": [{"member": "HF", "note": "In r²SCAN another route's start, with the reactants placed otherwise, lies 0.17 eV under this one's, so the barrier from there is that much higher.", "HSE06": 0.13, "HISS": 0.13, "r²SCAN": 0.06, "r²SCAN+rVV10": 0.07, "RPBE": -0.03}, {"member": "H₂", "note": "In HSE06 the path passes a well of at least 0.22 eV, so it is more than one step, and only one of its tops was climbed.", "HSE06": 0.01, "HISS": 0.01, "r²SCAN": 0.01, "r²SCAN+rVV10": 0.01, "RPBE": 0.02}, {"member": "H₂O", "note": "In r²SCAN another route's end, with the products placed otherwise, lies 0.25 eV under this one's, so the barrier from there is that much higher.", "HSE06": 0.42, "HISS": 0.41, "r²SCAN": 0.35, "r²SCAN+rVV10": 0.35, "RPBE": 0.43}], "agreement": {"margin": 0.05, "all methods": {"on_each_member's_sign": {"agree": 1, "disagree": 0, "too_close_to_tell": 2}, "on_each_pair's_order": {"agree": 2, "disagree": 0, "too_close_to_tell": 1}}, "HISS against HSE06": {"on_each_member's_sign": {"agree": 2, "disagree": 0, "too_close_to_tell": 1}, "on_each_pair's_order": {"agree": 3, "disagree": 0}, "mean_difference": -0.00333, "mean_absolute_difference_as_percent_of_the_mean_size": 1.8, "mean_absolute_difference_in_changes_between_members_as_percent_of_their_mean_size": 2.4}, "r²SCAN against HSE06": {"on_each_member's_sign": {"agree": 2, "disagree": 0, "too_close_to_tell": 1}, "on_each_pair's_order": {"agree": 2, "disagree": 0, "too_close_to_tell": 1}, "mean_difference": -0.0467, "mean_absolute_difference_as_percent_of_the_mean_size": 25.0, "mean_absolute_difference_in_changes_between_members_as_percent_of_their_mean_size": 17.1}, "r²SCAN+rVV10 against HSE06": {"on_each_member's_sign": {"agree": 2, "disagree": 0, "too_close_to_tell": 1}, "on_each_pair's_order": {"agree": 3, "disagree": 0}, "mean_difference": -0.0433, "mean_absolute_difference_as_percent_of_the_mean_size": 23.2, "mean_absolute_difference_in_changes_between_members_as_percent_of_their_mean_size": 17.1}, "RPBE against HSE06": {"on_each_member's_sign": {"agree": 1, "disagree": 0, "too_close_to_tell": 2}, "on_each_pair's_order": {"agree": 2, "disagree": 0, "too_close_to_tell": 1}, "mean_difference": -0.0467, "mean_absolute_difference_as_percent_of_the_mean_size": 32.1, "mean_absolute_difference_in_changes_between_members_as_percent_of_their_mean_size": 41.5}}}, {"quantity": "the top's height over the separated reactants, with the site neutral, any molecule in the gas and any carrier at the band edge of Ge, in eV", "methods_and_checks": [{"for": ["HF"], "about": "Plane-wave PAW DFT, with waves that fade out about a cutoff of 510 eV and end at 561, the one k-point (¼, ¼, ¼) and 0.01 eV of Gaussian smearing. A learned potential proposed each route, and r²SCAN and HSE06 each relaxed its ends and its elastic band, unless a member's note says otherwise. The other hybrids are single points on HSE06's path, and the other functionals on r²SCAN's. Each member has its own lowest route, so the partner atoms can differ, as well as what the series changes. A route has a start and an end. Each is this route's own local minimum, with the reactants or the products side by side, and their lowest form can lie well under it. A site alone was relaxed once from the clean stack's structure, with no search for lower forms. Against 10 measured activation energies of H₂'s reaction with dangling bonds and of the H's loss, with zero-point terms, HSE06 was 0.35 eV off on average (16% of their size). That missed our marks, but beat predicting no change between like cases. The others' mean misses were: HISS 0.36 eV (17%), r²SCAN 0.39 eV (18%). At the Si and Ge of a channel, its barriers counted from H₂ in the gas were on average 0.33 eV too low (21%), and its energies to free an H atom 0.48 eV too high (18%). Some of the measured barriers count from H₂ dissolved in the oxide, which could move that first error by 0.1 eV (6%) either way. Those are all in Si, SiGe, SiC or SiO₂, and no other material's, passivant's or step's energy was checked."}, {"for": ["H₂", "H₂O"], "about": "Plane-wave PAW DFT, with waves that fade out about a cutoff of 510 eV and end at 561, the one k-point (¼, ¼, ¼) and 0.01 eV of Gaussian smearing. A learned potential proposed each route, and r²SCAN and HSE06 each relaxed its ends and its elastic band, unless a member's note says otherwise. The other hybrids are single points on HSE06's path, and the other functionals on r²SCAN's. Each member has its own lowest route, so the partner atoms can differ, as well as what the series changes. A route has a start and an end. Each is this route's own local minimum, with the reactants or the products side by side, and their lowest form can lie well under it. Against 10 measured activation energies of H₂'s reaction with dangling bonds and of the H's loss, with zero-point terms, HSE06 was 0.35 eV off on average (16% of their size). That missed our marks, but beat predicting no change between like cases. The others' mean misses were: HISS 0.36 eV (17%), r²SCAN 0.39 eV (18%). At the Si and Ge of a channel, its barriers counted from H₂ in the gas were on average 0.33 eV too low (21%), and its energies to free an H atom 0.48 eV too high (18%). Some of the measured barriers count from H₂ dissolved in the oxide, which could move that first error by 0.1 eV (6%) either way. Those are all in Si, SiGe, SiC or SiO₂, and no other material's, passivant's or step's energy was checked."}], "members": [{"member": "HF", "note": "In r²SCAN another route's start, with the reactants placed otherwise, lies 0.17 eV under this one's, so the barrier from there is that much higher.", "HSE06": 1.88, "HISS": 1.98, "r²SCAN": 1.56, "r²SCAN+rVV10": 1.39, "RPBE": 1.98}, {"member": "H₂", "note": "In HSE06 the path passes a well of at least 0.22 eV, so it is more than one step, and only one of its tops was climbed.", "HSE06": 2.23, "HISS": 2.45, "r²SCAN": 2.08, "r²SCAN+rVV10": 1.96, "RPBE": 2.27}, {"member": "H₂O", "note": "In r²SCAN another route's end, with the products placed otherwise, lies 0.25 eV under this one's, so the barrier from there is that much higher.", "HSE06": 1.98, "HISS": 2.18, "r²SCAN": 1.66, "r²SCAN+rVV10": 1.43, "RPBE": 2.1}], "agreement": {"margin": 0.05, "all methods": {"on_each_member's_sign": {"agree": 3, "disagree": 0}, "on_each_pair's_order": {"agree": 2, "disagree": 0, "too_close_to_tell": 1}}, "HISS against HSE06": {"on_each_member's_sign": {"agree": 3, "disagree": 0}, "on_each_pair's_order": {"agree": 3, "disagree": 0}, "mean_difference": 0.173, "mean_absolute_difference_as_percent_of_the_mean_size": 8.5, "mean_absolute_difference_in_changes_between_members_as_percent_of_their_mean_size": 34.3}, "r²SCAN against HSE06": {"on_each_member's_sign": {"agree": 3, "disagree": 0}, "on_each_pair's_order": {"agree": 3, "disagree": 0}, "mean_difference": -0.263, "mean_absolute_difference_as_percent_of_the_mean_size": 13.0, "mean_absolute_difference_in_changes_between_members_as_percent_of_their_mean_size": 48.6}, "r²SCAN+rVV10 against HSE06": {"on_each_member's_sign": {"agree": 3, "disagree": 0}, "on_each_pair's_order": {"agree": 2, "disagree": 0, "too_close_to_tell": 1}, "mean_difference": -0.437, "mean_absolute_difference_as_percent_of_the_mean_size": 21.5, "mean_absolute_difference_in_changes_between_members_as_percent_of_their_mean_size": 80.0}, "RPBE against HSE06": {"on_each_member's_sign": {"agree": 3, "disagree": 0}, "on_each_pair's_order": {"agree": 3, "disagree": 0}, "mean_difference": 0.0867, "mean_absolute_difference_as_percent_of_the_mean_size": 4.3, "mean_absolute_difference_in_changes_between_members_as_percent_of_their_mean_size": 22.9}}}]}